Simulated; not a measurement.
{"formula": "Y3Mn2Sb3O14", "space_group": "R-3m", "property": "infrared spectrum", "method": {"name": "r²SCAN+U (U = 1.7 eV on Mn), from the harmonic vibrations at Γ and the Born charges, with those charges from Berry phases, and with the electronic permittivity in HSE06", "program": "dft", "known_error": "In our tests of r²SCAN on 200 measured infrared and Raman lines of 41 crystals, half of the frequencies were within 1.6% and nine in ten within 7%, soft ones worst, but no intensity was compared with a measurement; none of those tests was on a magnet."}, "notes": ["By symmetry, the optical modes are 5A1g + 7Eg, seen in Raman spectra alone; 10A2u + 14Eu, seen in infrared spectra alone; and 4A1u + 2A2g, seen in neither.", "Only a few kinds of bond are examined in naming a mode's motion, so it may also stretch others.", "The lines are at their harmonic, transverse frequencies, and a negative one is imaginary. Stability away from Γ wasn't calculated. Intensities are areas, averaged over directions and for a mole of the formula as it's written. A relative one has the largest as 100, and is null where symmetry forbids the line. Brackets give the direction of the field that is absorbed. Only the main shares of the kinetic energy are given.", "The values leave out spin–orbit coupling.", "The remaining notes are on the crystal's structure and ground state.", "In our tests on oxides of divalent Mn or Ni, the gap in r²SCAN with a U was mostly too narrow, by up to 1.8 eV.", "r²SCAN+U can choose the wrong magnetic order, or give one to a crystal that really has none."], "caution": "Some of these results are doubtful; see the notes after them.", "values": {"infrared_active_lines": 24, "strongest_line_cm-1": null, "as_calculated_for_the_unstable_structure": {"strongest_line_cm-1": 317, "its_intensity_km_per_mol": 3478, "total_intensity_km_per_mol": 16899, "highest_polar_longitudinal_frequency_cm-1": 781, "lines": [{"frequency_cm-1": -24, "symmetry": "Eu (⊥ c)", "relative_intensity": 8, "raman_active": false, "kinetic_energy": "Mn 74%"}, {"frequency_cm-1": 105, "symmetry": "A1u", "relative_intensity": null, "raman_active": false, "kinetic_energy": "Y 87%"}, {"frequency_cm-1": 117, "symmetry": "A2u (∥ c)", "relative_intensity": 7, "raman_active": false, "kinetic_energy": "Y 38%, Mn 33%, O 16%"}, {"frequency_cm-1": 118, "symmetry": "Eu (⊥ c)", "relative_intensity": 0, "raman_active": false, "kinetic_energy": "Y 53%, Sb 26%"}, {"frequency_cm-1": 123, "symmetry": "Eu (⊥ c)", "relative_intensity": 9, "raman_active": false, "kinetic_energy": "Y 68%, Sb 25%"}, {"frequency_cm-1": 155, "symmetry": "Eu (⊥ c)", "relative_intensity": 4, "raman_active": false, "kinetic_energy": "Y 63%, Mn 23%"}, {"frequency_cm-1": 164, "symmetry": "A1u", "relative_intensity": null, "raman_active": false, "kinetic_energy": "Sb 77%"}, {"frequency_cm-1": 172, "symmetry": "Eu (⊥ c)", "relative_intensity": 0, "raman_active": false, "kinetic_energy": "Sb 47%, Mn 28%, Y 15%"}, {"frequency_cm-1": 180, "symmetry": "A2u (∥ c)", "relative_intensity": 24, "raman_active": false, "kinetic_energy": "Y 44%, Mn 35%, O 21%"}, {"frequency_cm-1": 186, "symmetry": "A2u (∥ c)", "relative_intensity": 11, "raman_active": false, "kinetic_energy": "Mn 65%, O 16%"}, {"frequency_cm-1": 186, "symmetry": "Eg", "relative_intensity": null, "raman_active": true, "kinetic_energy": "O 100%"}, {"frequency_cm-1": 198, "symmetry": "Eu (⊥ c)", "relative_intensity": 6, "raman_active": false, "kinetic_energy": "Sb 45%, O 31%, Y 23%"}, {"frequency_cm-1": 233, "symmetry": "Eu (⊥ c)", "relative_intensity": 23, "raman_active": false, "kinetic_energy": "O 41%, Mn 24%, Sb 19%"}, {"frequency_cm-1": 237, "symmetry": "A1g", "relative_intensity": null, "raman_active": true, "kinetic_energy": "O 100%"}, {"frequency_cm-1": 265, "symmetry": "A2u (∥ c)", "relative_intensity": 2, "raman_active": false, "kinetic_energy": "O 59%, Sb 27%"}, {"frequency_cm-1": 298, "symmetry": "A2u (∥ c)", "relative_intensity": 0, "raman_active": false, "kinetic_energy": "Y 49%, O 24%, Mn 17%"}, {"frequency_cm-1": 303, "symmetry": "Eg", "relative_intensity": null, "raman_active": true, "kinetic_energy": "O 100%"}, {"frequency_cm-1": 306, "symmetry": "Eu (⊥ c)", "relative_intensity": 85, "raman_active": false, "kinetic_energy": "O 90%"}, {"frequency_cm-1": 316, "symmetry": "A2g", "relative_intensity": null, "raman_active": false, "kinetic_energy": "O 100%"}, {"frequency_cm-1": 317, "symmetry": "Eu (⊥ c)", "relative_intensity": 100, "raman_active": false, "kinetic_energy": "O 75%, Sb 16%"}, {"frequency_cm-1": 318, "symmetry": "A2u (∥ c)", "relative_intensity": 2, "raman_active": false, "kinetic_energy": "Sb 49%, O 23%, Y 20%"}, {"frequency_cm-1": 326, "symmetry": "A1u", "relative_intensity": null, "raman_active": false, "kinetic_energy": "O 92%"}, {"frequency_cm-1": 341, "symmetry": "Eu (⊥ c)", "relative_intensity": 0, "raman_active": false, "kinetic_energy": "O 80%"}, {"frequency_cm-1": 350, "symmetry": "Eg", "relative_intensity": null, "raman_active": true, "kinetic_energy": "O 100%"}, {"frequency_cm-1": 384, "symmetry": "A1g", "relative_intensity": null, "raman_active": true, "kinetic_energy": "O 100%"}, {"frequency_cm-1": 386, "symmetry": "Eu (⊥ c)", "relative_intensity": 10, "raman_active": false, "kinetic_energy": "O 83%"}, {"frequency_cm-1": 397, "symmetry": "Eg", "relative_intensity": null, "raman_active": true, "kinetic_energy": "O 100%"}, {"frequency_cm-1": 401, "symmetry": "A2u (∥ c)", "relative_intensity": 49, "raman_active": false, "kinetic_energy": "O 54%, Sb 28%", "motion": "stretches Mn–O"}, {"frequency_cm-1": 438, "symmetry": "A2u (∥ c)", "relative_intensity": 2, "raman_active": false, "kinetic_energy": "O 93%"}, {"frequency_cm-1": 448, "symmetry": "Eu (⊥ c)", "relative_intensity": 20, "raman_active": false, "kinetic_energy": "O 53%, Sb 42%"}, {"frequency_cm-1": 480, "symmetry": "A2u (∥ c)", "relative_intensity": 2, "raman_active": false, "kinetic_energy": "O 82%", "motion": "stretches Mn–O"}, {"frequency_cm-1": 487, "symmetry": "A1g", "relative_intensity": null, "raman_active": true, "kinetic_energy": "O 100%"}, {"frequency_cm-1": 495, "symmetry": "Eg", "relative_intensity": null, "raman_active": true, "kinetic_energy": "O 100%"}, {"frequency_cm-1": 517, "symmetry": "A1g", "relative_intensity": null, "raman_active": true, "kinetic_energy": "O 100%", "motion": "stretches Mn–O"}, {"frequency_cm-1": 598, "symmetry": "Eg", "relative_intensity": null, "raman_active": true, "kinetic_energy": "O 100%", "motion": "stretches Sb–O"}, {"frequency_cm-1": 637, "symmetry": "A2g", "relative_intensity": null, "raman_active": false, "kinetic_energy": "O 100%", "motion": "stretches Sb–O"}, {"frequency_cm-1": 647, "symmetry": "A2u (∥ c)", "relative_intensity": 49, "raman_active": false, "kinetic_energy": "O 89%", "motion": "stretches Sb–O"}, {"frequency_cm-1": 673, "symmetry": "Eu (⊥ c)", "relative_intensity": 36, "raman_active": false, "kinetic_energy": "O 91%", "motion": "stretches Sb–O"}, {"frequency_cm-1": 720, "symmetry": "A1g", "relative_intensity": null, "raman_active": true, "kinetic_energy": "O 100%", "motion": "stretches Sb–O"}, {"frequency_cm-1": 727, "symmetry": "Eu (⊥ c)", "relative_intensity": 37, "raman_active": false, "kinetic_energy": "O 93%", "motion": "stretches Sb–O"}, {"frequency_cm-1": 767, "symmetry": "A1u", "relative_intensity": null, "raman_active": false, "kinetic_energy": "O 96%", "motion": "stretches Sb–O"}, {"frequency_cm-1": 804, "symmetry": "Eg", "relative_intensity": null, "raman_active": true, "kinetic_energy": "O 100%", "motion": "stretches Sb–O"}]}}, "structure": {"cell": {"a": 7.39, "c": 17.309}, "sites": [["Y", "9d", 0.5, 0, 0.5], ["Mn", "3a", 0, 0, 0], ["Mn", "3b", 0, 0, 0.5], ["Sb", "9e", 0.5, 0, 0], ["O", "6c", 0, 0, 0.1185], ["O", "18h", 0.1343, 0.8657, 0.6863], ["O", "18h", 0.1521, 0.8479, 0.4449]], "relaxed_in": "r²SCAN+U (U = 1.7 eV on Mn)", "starting_structure": "a calculated one from the Materials Project"}, "ground_state": {"method": "r²SCAN+U", "program": "dft", "energy_above_hull_meV_per_atom": 0, "magnetic_order": "ferrimagnetic", "kind_of_order_is_decided_in_this_method": false}, "notes_on_the_results": {"notes": ["Those differ slightly, which adds to the error of any difference between the runs, and can by itself fail a check.", "The field's k-mesh was a little too coarse. So HSE06's response is corrected by half of the change that PBEsol+U shows from that mesh to a converged one, since HSE06's electronic permittivity changed by about that share in our tests. Uncorrected, the mean electronic permittivity is 3.82. In our tests HSE06's electronic permittivity was 5% below the measured one in MnO, and 7 to 25% below PBEsol+U's in four oxides.", "The second strongest line, at 306 cm⁻¹, is 85% as strong as the strongest, so a small error could make them change places. No line or strength counts as a value, since the structure is unstable.", "The Born charges, as means over directions and each element's atoms, are 3.88 for Y, 2.49 for Mn, 4.81 for Sb and −2.22 for O. A line's dipole needn't follow from the mean Born charges, since their principal values run from −3.08 to −1.65 for O.", "An imaginary frequency means that in r²SCAN+U the crystal would distort along that vibration. Moving the atoms along the vibration at 24i cm⁻¹ would lower the space group to Cm or C2, or further, depending on how its components are combined.", "The remaining notes are on the crystal's structure and ground state.", "The magnetic order is undecided, since the lowest states are too close to rank with confidence."]}, "run_times": {"this_property": ["r²SCAN+U finite-difference Γ-point phonons with their ground state (22 atoms, 4×4×4 k-mesh, spin-polarised): 10 min on 16 vCPUs (Intel Xeon).", "r²SCAN+U single point with Berry-phase polarisation (22 atoms, 4×4×4 k-mesh, spin-polarised): 39 s on 4 vCPUs (Intel Xeon).", "r²SCAN+U single point with Berry-phase polarisation, 16 runs (22 atoms, 4×4×4 k-mesh, spin-polarised): 13 to 60 s each on 16 vCPUs, summing to 7.1 min.", "HSE06 single point (22 atoms, 16 k-points, spin-polarised): 26 s on 16 vCPUs (Intel Xeon).", "HSE06 DFPT permittivity and Born charges with their ground state (22 atoms, 16 k-points, spin-polarised): 12 min on 32 vCPUs (Intel Xeon).", "PBEsol+U single point, 2 runs (22 atoms, spin-polarised): 14 s (50 k-points) and 53 s (175 k-points) on 4 vCPUs.", "PBEsol+U single point with band energies, 2 runs (22 atoms, 175 k-points, spin-polarised): 10 s (bands at 4 k-points) and 20 s (bands at 33 k-points) on 16 vCPUs.", "PBEsol+U DFPT permittivity and Born charges with their ground state (22 atoms, 16 k-points, spin-polarised): 66 s on 16 vCPUs (Intel Xeon).", "PBEsol+U DFPT permittivity and Born charges with their ground state (22 atoms, 108 k-points, further k-points of its own for the field's response, spin-polarised): 48 s on 16 vCPUs (AMD EPYC).", "Together these used 12 vCPU-hours."]}}